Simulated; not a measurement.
{"formula": "K2AgSn3S8", "space_group": "R3m", "property": "orbital make-up of the electronic states", "method": {"name": "r²SCAN+rVV10, with Löwdin's projections of the states", "program": "our DFT code", "known_error": "In our tests on 61 crystals, our DFT code and VASP agreed within 0.05 eV on a centre and 1 point on a share nine times in ten, but another choice of orbitals often changes a share by 10 to 60% of itself, and typically moves a centre by 0.1 eV, or by 0.3 for an early metal's d and 0.7 for a metal's p."}, "notes": ["Our DFT code projects the states on free atoms' orbitals, made orthogonal by Löwdin's method, and our own script averages over energy, so counts and shares are approximate.", "A shell's centre is the mean energy of the middle 80% of its filled states, over all its element's atoms, and its marks are the means around their 10% and 90% points. Its count includes its share of the bonds, so a formally empty shell has one too.", "Energies are from the Fermi level, and states are counted down to −12 eV, or −17 for K 3p, Sn 5s, Sn 5p and S 3p. A shell may have gaps between its marks, so its centre is a mean and needn't be a level. Weight in a distant band can pull a mark far out, and the centre too.", "Densities of states are of both spins, and are converged to about 5%, except beside narrow peaks and in dips. Those at the Fermi level are averaged over about 0.1 eV, so beside a steep edge they take in its tail.", "The empty d shell of K isn't projected on, though those of Ca, Sr and Ba are. So the other atoms' figures take in part of that weight, and can read up to about a fifth higher than they would beside one of those three.", "The rest of the states lies in shells that aren't named, such as most elements' outer s, or in no orbital, as between the atoms. Most metals' empty p shells aren't projected on, so their neighbours' counts and shares take in part of that weight.", "These states are calculated without spin–orbit coupling, which would split Sn 5p.", "The remaining notes are on the crystal's structure and ground state.", "r²SCAN+rVV10 can give a metal moments that are too large, or that the real one lacks, and can choose the wrong order."], "caution": "The crystal's structure or ground state is in some doubt; see the notes after the results.", "values": {"filled_shells": {"K 3p": {"electrons_per_atom": 6.0, "centre_eV": -14.05, "lower_mark_eV": -14.2, "upper_mark_eV": -13.6}, "Ag 4d": {"electrons_per_atom": 9.6, "centre_eV": -3.97, "lower_mark_eV": -5.0, "upper_mark_eV": -2.0}, "Sn 5s": {"electrons_per_atom": 1.2, "centre_eV": -8.53, "lower_mark_eV": -14.3, "upper_mark_eV": -6.2}, "Sn 5p": {"electrons_per_atom": 2.0, "centre_eV": null, "lower_mark_eV": null, "upper_mark_eV": -2.9}, "S 3p": {"electrons_per_atom": 4.7, "centre_eV": -2.86, "lower_mark_eV": -5.7, "upper_mark_eV": -1.3}}, "states_at_the_fermi_level_per_eV_per_atom": 0.14, "mean_states_per_eV_per_atom_in_ranges_from_the_fermi_level": {"−1.5 to 0 eV": 0.25, "−0.3 to 0 eV": 0.29, "0 to 0.3 eV": 0.24, "0 to 1.5 eV": 0.14}, "shares_at_the_fermi_level_percent": {"S 3p": 74, "Ag 4d": 22, "Sn 5p": 1, "the rest": 3}, "states_at_the_fermi_level_per_eV_per_atom_of_its_element": {"Ag 4d": 0.43, "Sn 5s": 0.003, "Sn 5p": 0.004, "S 3p": 0.19}}, "structure": {"cell": {"a": 7.436, "c": 23.727}, "sites": [["K", "3a", 0, 0, 0], ["K", "3a", 0, 0, 0.3511], ["Ag", "3a", 0, 0, 0.5026], ["Sn", "9b", 0.164, 0.836, 0.8324], ["S", "3a", 0, 0, 0.2257], ["S", "3a", 0, 0, 0.7683], ["S", "9b", 0.1612, 0.8388, 0.1062], ["S", "9b", 0.1721, 0.8279, 0.5603]], "relaxed_in": "r²SCAN+rVV10", "starting_structure": "a calculated one from the Alexandria database"}, "ground_state": {"method": "r²SCAN+rVV10", "program": "our DFT code", "energy_above_hull_meV_per_atom": 51, "magnetic_order": "antiferromagnetic", "kind_of_order_is_decided_in_this_method": false}, "notes_on_the_results": {"notes": ["Part of Sn 5p lies far down, among the s bands, which pull its lower mark down to −13.5 eV, and can pull its centre too, which comes out at −6.70 eV, so neither is given as a value.", "Within 1.5 eV of the Fermi level the density of states, per eV and atom and averaged over about 0.1 eV, is highest (1.29) at the lower end of that range. Unaveraged, it is under 0.002, as in a gap or a very light band, from about +0.28 to +0.83 eV.", "The remaining notes are on the crystal's structure and ground state.", "The magnetic order is undecided, since the lowest states are too close to rank with confidence. The spins lie 7.4 Å or more apart and hardly couple, so they would be paramagnetic at all but the lowest temperatures.", "The Ag ions lie on a symmetry axis and, by a rough count from the net moment, may have their d level partly filled. Uniform strains that split it led to no clearly lower state, but no run started from a Jahn–Teller distortion that alternates from ion to ion. So r²SCAN+rVV10 could have missed a gap that needs such a distortion, or an order of the orbitals or charges.", "The ground state's Fermi level lies about 0.3 eV below a gap of about 0.6 eV, with 2 holes between them for every 28 atoms."]}, "run_times": {"this_property": ["Our DFT code, r²SCAN+rVV10 single point with density of states (28 atoms, 6×6×6 k-mesh, 11×11×11 k-mesh for the density of states, spin-polarised): 12 min on 16 vCPUs (Intel Xeon)."]}}